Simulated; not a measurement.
{"series": "Core levels after adsorption of compounds of W on bare NiSi(010), in the setting Pnma, whose b is the shortest axis", "what_changes": "the ligands", "about": "These values are gathered from the members' own records, and the series may have further members that aren't given here. A pair of members is compared in the methods that have both. The methods disagree on it if two put it in opposite orders, each by more than any stated margin, and it's otherwise too close to tell if one is within that margin. Signs are counted likewise. A percentage is null where the mean size is within the margin. Agreement between methods doesn't show that they're right.", "quantities": [{"quantity": "W 4f7/2 binding energy from the Fermi level, in eV", "methods_and_checks": ["Plane-wave PAW DFT in VASP 6.6.1, as the difference of total energies with and without a core hole, corrected on a surface for the hole's periodic images. Each functional takes the same structure, which r²SCAN+rVV10 in our DFT code relaxed, mostly from a learned potential's proposal. Each element's binding energies are tied to one measured line, so the functionals' agreement on their size shows little, and it's their changes between members that test them. The runs have a frozen core, and on our test molecules r²SCAN's 2p shifts of Al, Si, P and S were on average 6 to 7% larger than all-electron PySCF's, by up to 0.6 eV, and some metals' were off by as large a share or more. A small shift whose initial- and final-state parts nearly cancel can be off by a larger one. A member with unlike atoms of an element gives the sort that its note names. Unless the quantity names an element, that atom can be of another element from one member to the next, as the one that binds comes first. Outside metals each face has its own zero, its vacuum level, so a change of binding energy between faces includes that of their potentials, and spectra wouldn't show it as it stands. Members can differ in their site and coverage, and their own records have the known errors."], "members": [{"member": "WOCl4", "note": "4f7/2 of W in WOCl4, bonded to O and 4 Cl, and to Si and Ni of the surface; its sort is unchecked against measurements", "r²SCAN": 32.66, "RPBE": 32.57, "PBEsol": 32.54}, {"member": "WCl5", "note": "4f7/2 of W in WCl5, bonded to 5 Cl, and to 2 Si and 2 Ni of the surface; its own record has a doubt; its sort is unchecked against measurements", "r²SCAN": 32.09, "RPBE": 31.98, "PBEsol": 31.92}, {"member": "WF6", "note": "4f7/2 of W in WF6, bonded to 6 F; its own record has a doubt; its sort is unchecked against measurements", "r²SCAN": 33.38, "RPBE": 33.46, "PBEsol": 33.51}, {"member": "W(CO)6", "note": "4f7/2 of W in W(CO)6, bonded to 6 C; its sort is unchecked against measurements", "r²SCAN": 31.22, "RPBE": 31.23, "PBEsol": 31.2}, {"member": "W(NtBu)2(NMe2)2", "note": "4f7/2 of W in W(NtBu)2(NMe2)2, bonded to 4 N, and to Ni of the surface; its own record has a doubt; its sort is unchecked against measurements", "r²SCAN": 32.49, "RPBE": 32.41, "PBEsol": 32.39}], "agreement": {"margin": 0.1, "all methods": {"on_each_member's_sign": {"agree": 5, "disagree": 0}, "on_each_pair's_order": {"agree": 10, "disagree": 0}}, "RPBE against r²SCAN": {"on_each_member's_sign": {"agree": 5, "disagree": 0}, "on_each_pair's_order": {"agree": 10, "disagree": 0}, "mean_difference": -0.038, "mean_absolute_difference_as_percent_of_the_mean_size": 0.2, "mean_absolute_difference_in_changes_between_members_as_percent_of_their_mean_size": 9.8}, "PBEsol against r²SCAN": {"on_each_member's_sign": {"agree": 5, "disagree": 0}, "on_each_pair's_order": {"agree": 10, "disagree": 0}, "mean_difference": -0.056, "mean_absolute_difference_as_percent_of_the_mean_size": 0.3, "mean_absolute_difference_in_changes_between_members_as_percent_of_their_mean_size": 14.3}}}, {"quantity": "shift of the named atom's line from the free molecule's, in eV", "methods_and_checks": ["Plane-wave PAW DFT in VASP 6.6.1, as the difference of total energies with and without a core hole, corrected on a surface for the hole's periodic images. Each functional takes the same structure, which r²SCAN+rVV10 in our DFT code relaxed, mostly from a learned potential's proposal. Each element's binding energies are tied to one measured line, so the functionals' agreement on their size shows little, and it's their changes between members that test them. The runs have a frozen core, and on our test molecules r²SCAN's 2p shifts of Al, Si, P and S were on average 6 to 7% larger than all-electron PySCF's, by up to 0.6 eV, and some metals' were off by as large a share or more. A small shift whose initial- and final-state parts nearly cancel can be off by a larger one. A member with unlike atoms of an element gives the sort that its note names. Unless the quantity names an element, that atom can be of another element from one member to the next, as the one that binds comes first. Outside metals each face has its own zero, its vacuum level, so a change of binding energy between faces includes that of their potentials, and spectra wouldn't show it as it stands. Members can differ in their site and coverage, and their own records have the known errors."], "members": [{"member": "WOCl4", "note": "4f7/2 of W in WOCl4, bonded to O and 4 Cl, and to Si and Ni of the surface; counted from free WOCl4's W bonded to O and 4 Cl; its sort is unchecked against measurements", "r²SCAN": -5.51, "RPBE": -5.3, "PBEsol": -5.14}, {"member": "WF6", "note": "4f7/2 of W in WF6, bonded to 6 F; counted from free WF6's W bonded to 6 F; its own record has a doubt; its sort is unchecked against measurements", "r²SCAN": -7.77, "RPBE": -7.18, "PBEsol": -6.94}, {"member": "W(NtBu)2(NMe2)2", "note": "4f7/2 of W in W(NtBu)2(NMe2)2, bonded to 4 N, and to Ni of the surface; counted from free W(NtBu)2(NMe2)2's W bonded to 4 N; its own record has a doubt; its sort is unchecked against measurements", "r²SCAN": -0.93, "RPBE": -0.92, "PBEsol": -0.74}], "agreement": {"margin": 0.1, "all methods": {"on_each_member's_sign": {"agree": 3, "disagree": 0}, "on_each_pair's_order": {"agree": 3, "disagree": 0}}, "RPBE against r²SCAN": {"on_each_member's_sign": {"agree": 3, "disagree": 0}, "on_each_pair's_order": {"agree": 3, "disagree": 0}, "mean_difference": 0.27, "mean_absolute_difference_as_percent_of_the_mean_size": 5.7, "mean_absolute_difference_in_changes_between_members_as_percent_of_their_mean_size": 8.5}, "PBEsol against r²SCAN": {"on_each_member's_sign": {"agree": 3, "disagree": 0}, "on_each_pair's_order": {"agree": 3, "disagree": 0}, "mean_difference": 0.463, "mean_absolute_difference_as_percent_of_the_mean_size": 9.8, "mean_absolute_difference_in_changes_between_members_as_percent_of_their_mean_size": 9.4}}}, {"quantity": "Cl 2p3/2 binding energy from the Fermi level, in eV", "methods_and_checks": ["Plane-wave PAW DFT in VASP 6.6.1, as the difference of total energies with and without a core hole, corrected on a surface for the hole's periodic images. Each functional takes the same structure, which r²SCAN+rVV10 in our DFT code relaxed, mostly from a learned potential's proposal. Each element's binding energies are tied to one measured line, so the functionals' agreement on their size shows little, and it's their changes between members that test them. The runs have a frozen core, and on our test molecules r²SCAN's 2p shifts of Al, Si, P and S were on average 6 to 7% larger than all-electron PySCF's, by up to 0.6 eV, and some metals' were off by as large a share or more. A small shift whose initial- and final-state parts nearly cancel can be off by a larger one. A member with unlike atoms of an element gives the sort that its note names. Unless the quantity names an element, that atom can be of another element from one member to the next, as the one that binds comes first. Outside metals each face has its own zero, its vacuum level, so a change of binding energy between faces includes that of their potentials, and spectra wouldn't show it as it stands. Members can differ in their site and coverage, and their own records have the known errors."], "members": [{"member": "WOCl4", "note": "2p3/2 of Cl in WOCl4, bonded to W, and to Si of the surface; its sort is unchecked against measurements", "r²SCAN": 199.15, "RPBE": 199.16, "PBEsol": 199.19}, {"member": "WCl5", "note": "2p3/2 of Cl in WCl5, bonded to W, and to Si of the surface; its sort is unchecked against measurements", "r²SCAN": 199.13, "RPBE": 199.14, "PBEsol": 199.17}], "agreement": {"margin": 0.1, "all methods": {"on_each_member's_sign": {"agree": 2, "disagree": 0}, "on_each_pair's_order": {"agree": 0, "disagree": 0, "too_close_to_tell": 1}}, "RPBE against r²SCAN": {"on_each_member's_sign": {"agree": 2, "disagree": 0}, "on_each_pair's_order": {"agree": 0, "disagree": 0, "too_close_to_tell": 1}, "mean_difference": 0.01, "mean_absolute_difference_as_percent_of_the_mean_size": 0.0, "mean_absolute_difference_in_changes_between_members_as_percent_of_their_mean_size": null}, "PBEsol against r²SCAN": {"on_each_member's_sign": {"agree": 2, "disagree": 0}, "on_each_pair's_order": {"agree": 0, "disagree": 0, "too_close_to_tell": 1}, "mean_difference": 0.04, "mean_absolute_difference_as_percent_of_the_mean_size": 0.0, "mean_absolute_difference_in_changes_between_members_as_percent_of_their_mean_size": null}}}, {"quantity": "O 1s binding energy from the Fermi level, in eV", "methods_and_checks": ["Plane-wave PAW DFT in VASP 6.6.1, as the difference of total energies with and without a core hole, corrected on a surface for the hole's periodic images. Each functional takes the same structure, which r²SCAN+rVV10 in our DFT code relaxed, mostly from a learned potential's proposal. Each element's binding energies are tied to one measured line, so the functionals' agreement on their size shows little, and it's their changes between members that test them. The runs have a frozen core, and on our test molecules r²SCAN's 2p shifts of Al, Si, P and S were on average 6 to 7% larger than all-electron PySCF's, by up to 0.6 eV, and some metals' were off by as large a share or more. A small shift whose initial- and final-state parts nearly cancel can be off by a larger one. A member with unlike atoms of an element gives the sort that its note names. Unless the quantity names an element, that atom can be of another element from one member to the next, as the one that binds comes first. Outside metals each face has its own zero, its vacuum level, so a change of binding energy between faces includes that of their potentials, and spectra wouldn't show it as it stands. Members can differ in their site and coverage, and their own records have the known errors."], "members": [{"member": "WOCl4", "note": "1s of O in WOCl4, bonded to W, and to Si of the surface; its sort is unchecked against measurements", "r²SCAN": 531.01, "RPBE": 530.99, "PBEsol": 531.16}, {"member": "W(CO)6", "note": "1s of O in W(CO)6, bonded to C, and to Si of the surface; the mean of 1 at 531.82 and 1 at 532.41 in r²SCAN; its sort is unchecked against measurements", "r²SCAN": 532.11, "RPBE": 532.06, "PBEsol": 532.21}], "agreement": {"margin": 0.1, "all methods": {"on_each_member's_sign": {"agree": 2, "disagree": 0}, "on_each_pair's_order": {"agree": 1, "disagree": 0}}, "RPBE against r²SCAN": {"on_each_member's_sign": {"agree": 2, "disagree": 0}, "on_each_pair's_order": {"agree": 1, "disagree": 0}, "mean_difference": -0.035, "mean_absolute_difference_as_percent_of_the_mean_size": 0.0, "mean_absolute_difference_in_changes_between_members_as_percent_of_their_mean_size": 2.7}, "PBEsol against r²SCAN": {"on_each_member's_sign": {"agree": 2, "disagree": 0}, "on_each_pair's_order": {"agree": 1, "disagree": 0}, "mean_difference": 0.125, "mean_absolute_difference_as_percent_of_the_mean_size": 0.0, "mean_absolute_difference_in_changes_between_members_as_percent_of_their_mean_size": 4.5}}}, {"quantity": "shift from the substrate's own line, of a surface atom that the species has changed, in eV", "methods_and_checks": ["Plane-wave PAW DFT in VASP 6.6.1, as the difference of total energies with and without a core hole, corrected on a surface for the hole's periodic images. Each functional takes the same structure, which r²SCAN+rVV10 in our DFT code relaxed, mostly from a learned potential's proposal. Each element's binding energies are tied to one measured line, so the functionals' agreement on their size shows little, and it's their changes between members that test them. The runs have a frozen core, and on our test molecules r²SCAN's 2p shifts of Al, Si, P and S were on average 6 to 7% larger than all-electron PySCF's, by up to 0.6 eV, and some metals' were off by as large a share or more. A small shift whose initial- and final-state parts nearly cancel can be off by a larger one. A member with unlike atoms of an element gives the sort that its note names. Unless the quantity names an element, that atom can be of another element from one member to the next, as the one that binds comes first. Outside metals each face has its own zero, its vacuum level, so a change of binding energy between faces includes that of their potentials, and spectra wouldn't show it as it stands. Members can differ in their site and coverage, and their own records have the known errors."], "members": [{"member": "WOCl4", "note": "2p3/2 of surface Ni bonded to 4 Si, and to Cl and W of the species; its sort is unchecked against measurements", "r²SCAN": -0.72, "RPBE": -0.7, "PBEsol": -0.69}, {"member": "WCl5", "note": "2p3/2 of surface Ni bonded to 4 Si, and to Cl and W of the species; its sort is unchecked against measurements", "r²SCAN": -0.81, "RPBE": -0.77, "PBEsol": -0.75}, {"member": "WF6", "note": "2p3/2 of surface Si bonded to 4 Ni and Si, and to F of the species; its sort is unchecked against measurements", "r²SCAN": 0.65, "RPBE": 0.58, "PBEsol": 0.58}, {"member": "W(CO)6", "note": "2p3/2 of surface Ni bonded to 4 Si, and to C of the species; its sort is unchecked against measurements", "r²SCAN": -0.36, "RPBE": -0.33, "PBEsol": -0.33}, {"member": "W(NtBu)2(NMe2)2", "note": "2p3/2 of surface Ni bonded to 4 Si, and to W of the species; its own record has a doubt; its sort is unchecked against measurements", "r²SCAN": -0.43, "RPBE": -0.43, "PBEsol": -0.44}], "agreement": {"margin": 0.1, "all methods": {"on_each_member's_sign": {"agree": 5, "disagree": 0}, "on_each_pair's_order": {"agree": 8, "disagree": 0, "too_close_to_tell": 2}}, "RPBE against r²SCAN": {"on_each_member's_sign": {"agree": 5, "disagree": 0}, "on_each_pair's_order": {"agree": 8, "disagree": 0, "too_close_to_tell": 2}, "mean_difference": 0.004, "mean_absolute_difference_as_percent_of_the_mean_size": 5.4, "mean_absolute_difference_in_changes_between_members_as_percent_of_their_mean_size": 7.6}, "PBEsol against r²SCAN": {"on_each_member's_sign": {"agree": 5, "disagree": 0}, "on_each_pair's_order": {"agree": 8, "disagree": 0, "too_close_to_tell": 2}, "mean_difference": 0.008, "mean_absolute_difference_as_percent_of_the_mean_size": 6.7, "mean_absolute_difference_in_changes_between_members_as_percent_of_their_mean_size": 9.1}}}, {"quantity": "C 1s binding energy from the Fermi level, in eV", "methods_and_checks": ["Plane-wave PAW DFT in VASP 6.6.1, as the difference of total energies with and without a core hole, corrected on a surface for the hole's periodic images. Each functional takes the same structure, which r²SCAN+rVV10 in our DFT code relaxed, mostly from a learned potential's proposal. Each element's binding energies are tied to one measured line, so the functionals' agreement on their size shows little, and it's their changes between members that test them. The runs have a frozen core, and on our test molecules r²SCAN's 2p shifts of Al, Si, P and S were on average 6 to 7% larger than all-electron PySCF's, by up to 0.6 eV, and some metals' were off by as large a share or more. A small shift whose initial- and final-state parts nearly cancel can be off by a larger one. A member with unlike atoms of an element gives the sort that its note names. Unless the quantity names an element, that atom can be of another element from one member to the next, as the one that binds comes first. Outside metals each face has its own zero, its vacuum level, so a change of binding energy between faces includes that of their potentials, and spectra wouldn't show it as it stands. Members can differ in their site and coverage, and their own records have the known errors."], "members": [{"member": "W(CO)6", "note": "1s of C in W(CO)6, bonded to O and W, and to Si of the surface; its sort is unchecked against measurements", "r²SCAN": 284.32, "RPBE": 284.31, "PBEsol": 284.53}, {"member": "W(NtBu)2(NMe2)2", "note": "1s of C in W(NtBu)2(NMe2)2, bonded to 3 H and N; its own record has a doubt; its sort is unchecked against measurements", "r²SCAN": 285.51, "RPBE": 285.47, "PBEsol": 285.44}], "agreement": {"margin": 0.1, "all methods": {"on_each_member's_sign": {"agree": 2, "disagree": 0}, "on_each_pair's_order": {"agree": 1, "disagree": 0}}, "RPBE against r²SCAN": {"on_each_member's_sign": {"agree": 2, "disagree": 0}, "on_each_pair's_order": {"agree": 1, "disagree": 0}, "mean_difference": -0.025, "mean_absolute_difference_as_percent_of_the_mean_size": 0.0, "mean_absolute_difference_in_changes_between_members_as_percent_of_their_mean_size": 2.5}, "PBEsol against r²SCAN": {"on_each_member's_sign": {"agree": 2, "disagree": 0}, "on_each_pair's_order": {"agree": 1, "disagree": 0}, "mean_difference": 0.07, "mean_absolute_difference_as_percent_of_the_mean_size": 0.0, "mean_absolute_difference_in_changes_between_members_as_percent_of_their_mean_size": 23.5}}}]}